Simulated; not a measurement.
{"formula": "Ta2Ni3S8", "space_group": "Pbam", "property": "point defect", "of": {"defect": "F on S's site", "site": ["S", "4h", 0.0788, 0.3604, 0.5]}, "method": {"name": "HSE06 supercell at one k-point, with the atoms held where r²SCAN left them after a search in PBEsol, and corrected for its size", "program": "VASP 6.6.1, with our DFT code for the band gap and the permittivities, and pydefect 0.10.1 for the correction"}, "notes": ["VASP then ran HSE06 on four of the defect's structures and on the perfect cell, with the atoms held. Those are the states that were stable in r²SCAN or might become so, and the hybrid hasn't tested any other charge. The valence-band top is the perfect cell's highest level, moved by r²SCAN's step from its k-point to the true top, and the gap of 1.1 eV is HSE06's by our DFT code. These values leave out spin–orbit coupling, which hardly changes the ground state's gap.", "Only the nearest neighbours are listed, so longer bonds may be left out."], "structure": {"cell": {"a": 10.36, "b": 14.264, "c": 3.327}, "sites": [["Ni", "2a", 0, 0, 0], ["Ni", "4g", 0.1484, 0.2681, 0], ["Ta", "4h", 0.1888, 0.8742, 0.5], ["S", "4g", 0.015, 0.8455, 0], ["S", "4g", 0.2122, -0.0002, 0], ["S", "4h", 0.0788, 0.3604, 0.5], ["S", "4h", 0.2321, 0.7086, 0.5]], "relaxed_in": "r²SCAN", "starting_structure": "a measured one from the Crystallography Open Database"}, "values": {"host_band_gap_eV": 1.09, "stable_charges": [1, 0], "further_charges_may_be_stable": true, "transition_levels": [{"charges": "+1/0", "above_valence_band_eV": 0.3, "below_conduction_band_eV": 0.79}]}, "ground_state": {"method": "r²SCAN", "program": "our DFT code", "energy_above_hull_meV_per_atom": 0, "magnetic_order": "none"}, "notes_on_the_results": {"notes": ["Charges from +1 to −1 were calculated, in a supercell of 78 atoms whose images lie 10.0 Å apart. There, at one mean-value k-point, away from Γ, VASP relaxed 13 defect structures with PBEsol, and then, with r²SCAN, the best at each charge that the defect held. A relaxation stops, often at its first step in the second functional, once it is predicted to gain under 4 meV more in the first or 8 meV in the second, and that gain is counted. One that runs out of steps may have up to 50 meV left. The size correction (after Kumagai and Oba) uses a static permittivity of 12.1 to 17.7 by axis. Of three sites it is on the one that is lowest at a charge of +1, by 0.01 and 0.46 eV in PBEsol. Its other charges were started only there, and on another site its levels may differ. Of the four sites that S has, only three were calculated.", "As the Fermi level rises through the gap, the defect's charge goes from +1 to 0. (+1/0) lies 0.30 eV above the valence-band top and 0.79 eV below the conduction-band bottom. No negative state was found to be stable in the gap (but no starting structure put a second electron into the first one's distortion).", "Counting from the valence-band top, the study from r²SCAN's energies, in the same gap, has (+1/0) at 0.51 eV. That study's energy at a charge of 0 isn't plain r²SCAN's, whose self-interaction tends to spread a carrier. The trapped electron's energy is taken from its orbital, as calculated in the same structure without that carrier. Not all of that study's levels are settled.", "At a charge of +1, it has 1 Ta at 2.08 Å and 2 Ni at 2.20 Å, where S had 2 Ni at 2.24 Å and 1 Ta at 2.42 Å, and lies 0.4 Å off the site. At a charge of 0, with one unpaired electron and 57% of the atoms' spin on one Ni, it has 1 Ta at 2.05 Å and 1 Ni at 2.12 Å, where S had 2 Ni at 2.24 Å and 1 Ta at 2.42 Å (of which 1 Ni is now 2.60 Å away), and lies 0.4 Å off the site.", "With self-interaction taken out, the study in r²SCAN traps an electron 0.58 eV from the conduction-band bottom, at a charge of 0. Methods can differ by half an eV or more on such a carrier, even on one structure.", "The remaining notes are on the crystal's structure and ground state.", "At its size, the gap in r²SCAN is typically 20 to 40% too narrow, by our tests, and can be under half the real one."], "on_the_method": {"known_error": "Twenty donors' levels were 0.13 eV from measured ones on average, but the eight deeper than 0.1 eV were 0.3 off and the worst 1.2."}}, "run_times": {"this_property": ["Our DFT code, HSE06 single point with band energies (26 atoms, 32 k-points, bands at 6 k-points): 5.5 min on 32 vCPUs (AMD EPYC).", "Our DFT code, HSE06 single point (26 atoms, 32 k-points): 3.2 min on 32 vCPUs (AMD EPYC).", "Our DFT code, r²SCAN single point with band energies (26 atoms, 40 k-points, bands at 4 k-points): 34 s on 4 vCPUs (AMD EPYC).", "Our DFT code, r²SCAN DFPT Γ-point phonons, permittivity and Born charges with their ground state (26 atoms, 60 k-points, 144-point k-mesh for the density and further k-points of its own for the field's response): 17 s on one H100 GPU.", "pydefect, finite-size charge corrections, 19 runs: 2 to 4 s each on 4 vCPUs, summing to 53 s.", "Its runs, timed or not, include those on the perfect crystal, and the semilocal search for the defect's structures."]}}